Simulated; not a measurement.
{"step": "BOC(CF3)(CHC(CF3)(O))* → hfac* + B*", "abbreviations": {"hfac": "hexafluoroacetylacetonate, C5HO2F6"}, "face": "Rh(111)", "about": "Part of a network of reactions for the thermal atomic layer deposition of Rh on itself. The slab was cut from the crystal at rev-vdW-DF2's lattice (a = 3.811 Å), and is 6.6 Å thick, with its lowest 50% of atoms held. In rev-vdW-DF2's tests of this slab with Cl, CO and an adatom, a finer k-mesh than the energies' moved an energy of adsorption by up to 0.01 eV (0.6%), a wider cell (where the site was the same) by 0.04 eV (2.1%), and more held layers by 0.06 eV (3.0%), where the percentages are of those energies' mean size. The clean slab has no moment in rev-vdW-DF2, but r²SCAN+rVV10 has a magnetic state that is 3 meV an atom lower, which isn't used.", "method": "Plane-wave PAW DFT in our DFT code. rev-vdW-DF2 made the structures and vibrations, from starts that learned potentials proposed, and r²SCAN+rVV10, optB88-vdW and RPBE are single points on those structures. optB88-vdW is close kin to rev-vdW-DF2, so their agreement shows little, and RPBE has no dispersion, so it binds large fragments too weakly. A star marks what is adsorbed. Each fragment is alone in its cell on a clean face, where a film that grows is crowded and rough. Energies are electronic, with no zero-point energy unless they say so. The slab is Rh100, with its lowest 50 atoms held, in a cell of 1.57 nm² by 25 Å, with a dipole correction. Its k-mesh is 2×2 shifted for structures and 3×3 for energies, which are extrapolated from a Gaussian smearing of 0.2 eV. Each energy had a search for lower electronic states. rev-vdW-DF2's also tested for a magnet, and the other methods have spin only where it found one. Wavenumbers are with the slab held still, so by the reduced mass the stretch of a bond to one of its atoms is too low, by up to about half where that atom is much the lighter. Reactants and products are each at their lowest found, and apart, from runs that aren't among those timed here. Atoms count as bonded within 1.22 times the sum of their covalent radii plus 0.1 Å, and hollows of different stacking aren't told apart.", "search": "The learned potential PET-MAD began 18 scans and 40 guesses with the bonds half made, and refined the lowest, which it also tried at 24 other places. Another learned potential climbed from 32 copies of the lowest tops. DFT tried 3 of the lowest paths, and a lower one may exist. Moves between sites and conformers are taken to be faster than the step. One calculator jumped between all these structures, which is the likely cause of any warning on its trajectory's energy.", "known_errors": ["Against 15 barriers of small molecules on Ru, Rh, Ir and NiAl, derived from measurements (three are those of functionals that match molecular beams, one of them RPBE), the mean absolute error was 0.41 eV (46% of the mean size) in rev-vdW-DF2, 0.50 (55%) in r²SCAN+rVV10, 0.35 (39%) in optB88-vdW and 0.16 (18%) in RPBE. On average rev-vdW-DF2 put the 7 from the gas 0.56 eV (77%) too low, the 5 splittings on the surface 0.29 eV (31%) too low and the 3 recombinations 0.28 eV (22%) too high. In rev-vdW-DF2, 29 differences between them of over 0.2 eV (0.87 on average) were 58% off, and 86% had the right sign. So rev-vdW-DF2 missed our pass mark (0.2 eV and 25%, with differences under 50% off and 85% right in sign). RPBE met it. Trends between faces are barely tested. No measured case had a halogen, a precursor or a large ligand, or was on Mo or a silicide.", "A random 162 steps were searched again on PET-MAD alone, about three times as hard and from another seed. In rev-vdW-DF2 its top was over 0.1 eV lower (about 14% of a typical barrier) in 24, and that much higher in 11. Only 10 of the lower ones were converged saddles that lead to the products, and those were at most 0.5 eV lower.", "As a test of the program alone, VASP made r²SCAN+rVV10 single points on the same structures for 1099 steps of smaller fragments without spin. Its barriers differed from our DFT code's by a mean 0.004 eV (0.6% of their mean size), and by at most 0.03."], "outcome": "The top is a saddle that was converged on DFT's forces, with a negative curvature along its mode. DFT relaxations from its two sides gave the structures before and after it. Those could stop at 0.05 eV/Å, so either may be a shelf and no true minimum.", "top_above_the_reactants_eV": {"rev-vdW-DF2": 1.54, "r²SCAN+rVV10": 1.52, "optB88-vdW": 1.56, "RPBE": 1.64, "range": "0.12 eV, 8% of their mean size (0.04 eV without RPBE)"}, "reaction_energy_eV": {"rev-vdW-DF2": 0.92, "r²SCAN+rVV10": 0.79, "optB88-vdW": 0.93, "RPBE": 0.98, "range": "0.19 eV, 21% of their mean size (0.14 eV without RPBE)", "signs": "agree"}, "rates": {"about": "By transition-state theory, at kT/h over the highest in free energy of the top and the two sides, with no tunnelling, diffusion or count of equivalent paths. Where two fragments meet, a constant is per site, and is to be multiplied by both coverages. The adsorbate's atoms vibrate harmonically on a rigid slab, with imaginary modes and those under 50 cm⁻¹ raised to that, which understates the entropy of what is loosely bound.", "°C": [200, 300, 400], "forward": {"rev-vdW-DF2_zero_point_change_to_the_top_eV": -0.06, "rev-vdW-DF2_prefactor_over_the_top_at_300_°C_per_s": "4.4e+12", "log10_rate_constant_per_s": {"rev-vdW-DF2": [-3.2, -0.4, 1.6], "r²SCAN+rVV10": [-3.0, -0.3, 1.7], "optB88-vdW": [-3.4, -0.6, 1.4], "RPBE": [-4.3, -1.3, 0.8], "range": [1.3, 1.0, 0.9], "range_without_RPBE": [0.4, 0.3, 0.3]}}, "backward": {"rev-vdW-DF2_zero_point_change_to_the_top_eV": -0.03, "rev-vdW-DF2_prefactor_over_the_top_at_300_°C_per_s": "3.5e+12", "log10_rate_constant_per_s": {"rev-vdW-DF2": [6.3, 7.4, 8.2], "r²SCAN+rVV10": [5.0, 6.3, 7.3], "optB88-vdW": [6.1, 7.3, 8.1], "RPBE": [5.9, 7.1, 7.9], "range": [1.3, 1.1, 0.9], "range_without_RPBE": [1.3, 1.1, 0.9]}}}, "in_rev-vdW-DF2": {"apart": {"BOC(CF3)(CHC(CF3)(O))*": "B to 3 Rh; C to 1 Rh (×3); O to 2 Rh", "B*": "B to 3 Rh", "hfac*": "O to 1 Rh; C to 1 Rh (×3); O to 2 Rh"}, "along_the_path": {"before": {"eV_against_the_top_on_the_structures_mesh": -1.24, "parting_B1–O2_Å": 1.38, "bonded": "B to 3 Rh; C to 1 Rh (×3); O to 2 Rh"}, "top": {"eV_against_the_top_on_the_structures_mesh": 0.0, "parting_B1–O2_Å": 1.99, "bonded": "B to 3 Rh; O to 1 Rh; C to 1 Rh (×3); O to 2 Rh"}, "after": {"eV_against_the_top_on_the_structures_mesh": -0.15, "parting_B1–O2_Å": 2.54, "bonded": "B to 3 Rh; O to 1 Rh; C to 1 Rh (×3); O to 2 Rh"}}, "at_the_top": {"bonds_to_the_slab_Å": {"B1–Rh(s)": [1.96, 2.01, 2.02], "O2–Rh(s)": [2.12], "C3–Rh(s)": [2.24], "C4–Rh(s)": [2.15], "C6–Rh(s)": [2.07], "O7–Rh(s)": [2.13, 2.22]}, "own_bonds_Å": {"O2–C3": 1.36, "C3–C4": 1.44, "C4–C6": 1.5, "C6–O7": 1.4, "C6–C8": 1.54, "C8–F9": 1.36, "C8–F10": 1.34, "C8–F11": 1.36, "C3–C12": 1.53, "C12–F13": 1.35, "C12–F14": 1.36, "C12–F15": 1.35}, "bader_charge_e": -0.66, "bader_charges_e": {"B1": 0.48, "O2": -0.99, "C3": 0.55, "C4": -0.07, "C6": 0.46, "O7": -0.91, "C8": 1.75, "F9": -0.64, "F10": -0.63, "F11": -0.61, "C12": 1.75, "F13": -0.61, "F14": -0.64, "F15": -0.64}, "work_function_eV": {"clean": 5.42, "with_it": 5.69}, "d_band_centre_of_the_bonded_atoms_when_clean_eV": -1.77, "largest_move_of_a_slab_atom_Å": 0.29, "wavenumbers_cm-1": "112i 40 57 60 62 78 91 125 166 198 230 238 285 318 335 362 387 425 448 459 470 492 505 517 538 557 596 639 682 691 766 791 866 961 1001 1049 1059 1077 1097 1119 1182 1194 1218 1366 3022", "structure_Å": "B1 0.00 0.00 1.20; O2 -1.54 -0.88 2.10; C3 -2.07 -2.13 2.25; C4 -3.48 -2.35 2.18; H5 -3.86 -3.24 2.71; C6 -4.51 -1.28 1.95; O7 -5.77 -1.83 1.73; C8 -4.63 -0.22 3.06; F9 -5.69 0.61 2.85; F10 -3.54 0.56 3.19; F11 -4.84 -0.83 4.26; C12 -1.24 -3.02 3.17; F13 -1.27 -2.53 4.42; F14 0.07 -3.07 2.79; F15 -1.70 -4.29 3.22; Rh(s) -1.45 -0.72 -0.01; Rh(s) 1.41 -0.75 0.06; Rh(s) -0.01 1.69 0.10; Rh(s) -2.70 -3.01 0.29; Rh(s) -4.08 -0.64 0.03; Rh(s) -5.46 -3.08 0.02; Rh(s) -6.76 -0.73 0.07"}}, "notes": ["Whatever has over nine atoms other than H is in a wider cell than the rest. Each energy is taken against its own cell's clean slab."], "run_times": ["a search for a fragment's poses with the learned potential PET-MAD (115 atoms): 982 s on 16 vCPUs (AMD EPYC).", "a search for a step's saddles with the learned potential PET-MAD (115 atoms): 1,676 s on 16 vCPUs (Intel Xeon).", "rev-vdW-DF2 search for a saddle and its ends in our DFT code, with the learned potential PET-MAD choosing the steps (115 atoms): 3,498 s on 16 vCPUs (Intel Xeon).", "rev-vdW-DF2 relaxation of a slab in our DFT code (100 atoms): 59 s on 16 vCPUs (AMD EPYC).", "rev-vdW-DF2 single point on a slab in our DFT code, with a search for lower electronic states, 3 runs (100 to 115 atoms): 37 to 1,329 s each on 16 vCPUs (AMD EPYC, Intel Xeon).", "r²SCAN+rVV10 single point on a slab in our DFT code, with a search for lower electronic states, 2 runs (100 to 115 atoms): 352 to 480 s each on 16 vCPUs (AMD EPYC).", "optB88-vdW single point on a slab in our DFT code, with a search for lower electronic states, 2 runs (100 to 115 atoms): 75 to 122 s each on 16 vCPUs (AMD EPYC).", "RPBE single point on a slab in our DFT code, with a search for lower electronic states, 2 runs (100 to 115 atoms): 57 to 122 s each on 16 vCPUs (AMD EPYC, Intel Xeon).", "searches for saddles and their ends with a learned potential, and not DFT (115 atoms): 21 s on one shared H100.", "rev-vdW-DF2 force constants of an adsorbate by finite differences in our DFT code, 3 runs (115 atoms): 1,269 to 2,292 s each on 16 vCPUs (AMD EPYC, Intel Xeon)."]}